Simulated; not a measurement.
{"formula": "Na2PtSe2", "space_group": "Cmc2_1", "property": "surface energy and band edges", "of": {"face": "(0 2 1)", "terminations": ["half a plane of Na, with NaSe at 1.20 Å beneath it as cut", "half a plane of Na, with Na at 0.22 Å and Se at 0.85 Å beneath it as cut"]}, "method": {"name": "r²SCAN on a slab", "program": "dft"}, "notes": ["The cut leaves half of one plane on each side, and a face that ends in a whole plane can have very different values.", "The slab's two sides differ, so its energy and stress are their means, and any pair of numbers is in the order of the terminations.", "The slab is bare and stoichiometric. A learned potential (PET-OMat) chose its cut.", "The values leave out spin–orbit coupling.", "The remaining notes are on the crystal's structure and ground state.", "The gap in r²SCAN is typically 20 to 30% too narrow, by our tests."], "caution": "Some of these results are doubtful; see the notes after them.", "values": {"mean_surface_energy_J_per_m2": null, "ionisation_energy_eV": null, "electron_affinity_eV": null}, "structure": {"cell": {"a": 3.709, "b": 10.748, "c": 11.309}, "sites": [["Na", "4a", 0, 0.0618, 0], ["Na", "4a", 0, 0.3253, 0.2287], ["Pt", "4a", 0, 0.3632, 0.882], ["Se", "4a", 0, 0.0511, 0.2611], ["Se", "4a", 0, 0.2225, 0.503]], "relaxed_in": "r²SCAN", "starting_structure": "a calculated one from the Materials Project", "slab": {"atoms": 100, "thickness_A": 24.3, "surface_cell": {"a": 7.42, "b": 12.66, "gamma": 81.6}}}, "ground_state": {"method": "r²SCAN", "program": "dft", "energy_above_hull_meV_per_atom": 0, "magnetic_order": "none"}, "notes_on_the_results": {"notes": ["As cut, the slab has an electric field inside, from a polar cut or from charge that passes between its sides, and it wasn't relaxed. Another termination of this face needn't have one. Such a field tilts a slab's levels, and makes its energy depend on its thickness. So its figures are unreliable, and none is given as a value.", "The cut breaks 18.3 Na–Se (2.95 to 3.29 Å) bonds per nm², besides 2.2 Na–Pt (3.13 Å) contacts, for the two new faces together.", "The remaining notes are on the crystal's structure and ground state.", "An estimate puts this formula's other structure higher. It rests on a stored DFT result in the DFT code's r²SCAN+rVV10, shifted by a fit to the scale of the DFT code's r²SCAN. Only the shift depends on a structure that a learned potential relaxed."], "on_the_method": {"known_error": "None applies, since it gives no value."}}, "run_times": {"this_property": ["The learned potential PET-OMat, first guess at the structure, which DFT may not use (10 atoms): 6 s on 4 vCPUs (AMD EPYC).", "The learned potential PET-OMat, screening and relaxations of candidate slabs, 3 runs (at most 128 atoms): from 53 s (1 face) to 3.8 min (13 faces) on 16 vCPUs, summing to 6.4 min.", "r²SCAN single point, 7 runs: from 30 s (10 atoms, 60 k-points) to 1.9 min (30 atoms, 10 k-points, cell with vacuum) on 4 vCPUs (Intel Xeon), summing to 7.9 min.", "r²SCAN single point, 10 runs: from 31 s (50 atoms, 12 k-points, cell with vacuum) to 9.5 min (100 atoms, 40 k-points, cell with vacuum) on 16 vCPUs, summing to 21 min.", "r²SCAN relaxation in a fixed cell, 4 runs (cell with vacuum): from 31 s (30 atoms, 10 k-points, 5 steps) to 2.1 min (40 atoms, 12 k-points, 5 steps) on 16 vCPUs (Intel Xeon), summing to 4.3 min.", "r²SCAN single point with band energies, 2 runs (40 atoms, 24 k-points, bands at 21 k-points, cell with vacuum): 85 s to 2.2 min each on 16 vCPUs (Intel Xeon).", "r²SCAN single point with band energies, 2 runs (10 atoms, bands at 1 k-point): 20 s (48 k-points) and 31 s (96 k-points) on 4 vCPUs (Intel Xeon).", "HSE06 single point with band energies (10 atoms, 96 k-points, bands at 4 k-points): 83 s on 16 vCPUs (Intel Xeon).", "HSE06 single point, 2 runs (30 atoms, 10 k-points, cell with vacuum): 1.9 to 3.6 min each on 16 vCPUs (Intel Xeon).", "Together these used 12 vCPU-hours.", "These runs were for 5 cuts of its faces together."]}}